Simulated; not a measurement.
{"material": "amorphous Hf₀.₈Y₀.₂O₁.₁₆N₀.₅ on monolayer WS₂", "family": "amorphous insulators on monolayer channels", "design": {"channel": "WS2", "host": "Hf", "guest": "Y", "share": 0.2, "nitrogen": 0.3}, "what": "one cell of amorphous Hf₀.₈Y₀.₂O₁.₁₆N₀.₅", "formula": "Hf32Y8N20O46", "method": "Quenched from the melt with the learned potential PET-MAD, which also gave the vibrations, and relaxed with its cell in r²SCAN (our DFT code). The gap with vibrations is from one snapshot, so its difference from the gap at rest is noisy. A gap is at Γ. It passes over one filled level for every 20 anions, and up to as many empty ones that are spread over fewer than ten atoms. The optical permittivity is from r²SCAN in VASP.", "check_against_measurements": {"summary": "This method failed its check, against 20 barriers for holes by photoemission on MoS₂ and WS₂ of one or more layers. A change of insulator was 1.31 eV off (root mean square), where 0.5 was allowed and predicting no change gives 1.28. The values were 1.0 eV off, and the worst, one each of TiO₂ and ZnO, 2.5 eV. Three changes of channel on silica were 0.95 eV off, against 0.57. Six conduction edges by internal photoemission were from 0.4 eV too low to 1.4 eV too high. These figures are from before hydrogen was tethered to the anions in the melt. The channel's gap, which the barrier for electrons subtracts, is unchecked, as are the density, the permittivity and the bonds.", "properties": {}}, "caveats": ["By our own rule, a cell is partly crystallised if its cations' strongest Bragg peak is over half a perfect crystal's. Glassy ones have 0.15 to 0.4 of it, and some lie between.", "The hybrid's gaps of these glasses can miss those of real films by about 2 eV either way. Silica's is 9.9 eV against a measured 8.9 (Afanas'ev and Stesmans, 2000)."], "quench_ps": 14.1, "partly_crystallised": false, "density_g_cm3": 8.868, "optical_permittivity_zz": 5.054, "gap_ev": {"r2scan": 3.449, "hse06": 4.258, "dielectric_dependent_pbe0": 4.584, "dielectric_dependent_pbe0_with_vibrations": 4.537}, "cations": {"Hf": {"anions_around": 5.969, "median_bond_angstrom": 2.125}, "Y": {"anions_around": 7.125, "median_bond_angstrom": 2.361}}, "largest_force_left_ev_angstrom": 0.022, "structure_from_learned_potential": {"lattice_angstrom": [[11.159, 0.0, 0.0], [0.0, 11.159, 0.0], [0.0, 0.0, 11.159]], "sites_fractional": [["O", 0.0279, 0.1001, 0.5016], ["Y", 0.4944, 0.0937, 0.0863], ["O", 0.1656, 0.5729, 0.8645], ["O", 0.0534, 0.3159, 0.202], ["Hf", 0.3036, 0.0482, 0.808], ["Hf", 0.1468, 0.4182, 0.3223], ["Hf", 0.789, 0.8471, 0.6327], ["Hf", 0.7719, 0.1004, 0.0774], ["Hf", 0.1721, 0.23, 0.5627], ["Hf", 0.395, 0.5723, 0.2629], ["O", 0.3688, 0.0443, 0.253], ["N", 0.3316, 0.4152, 0.3689], ["O", 0.0111, 0.7844, 0.9973], ["O", 0.6598, 0.7104, 0.2821], ["O", 0.1072, 0.7751, 0.229], ["O", 0.017, 0.5469, 0.3398], ["O", 0.3437, 0.2535, 0.1374], ["Hf", 0.1712, 0.6532, 0.6951], ["O", 0.8651, 0.9521, 0.0066], ["O", 0.1264, 0.3511, 0.9794], ["O", 0.5432, 0.7311, 0.8705], ["N", 0.9403, 0.0021, 0.7096], ["O", 0.7148, 0.532, 0.8427], ["Hf", 0.7609, 0.3724, 0.7749], ["O", 0.5996, 0.2973, 0.8032], ["N", 0.5637, 0.2351, 0.3408], ["O", 0.2289, 0.5216, 0.1845], ["O", 0.3781, 0.8825, 0.8104], ["N", 0.6488, 0.1439, 0.5662], ["N", 0.5094, 0.4804, 0.154], ["N", 0.1277, 0.8238, 0.731], ["O", 0.6673, 0.4543, 0.3843], ["Hf", 0.5173, 0.7879, 0.6998], ["Hf", 0.4836, 0.0526, 0.5533], ["Hf", 0.632, 0.3148, 0.4993], ["Y", 0.9986, 0.1628, 0.3191], ["O", 0.8942, 0.7764, 0.2556], ["N", 0.5303, 0.8682, 0.0773], ["O", 0.3384, 0.0337, 0.9883], ["Hf", 0.9722, 0.8953, 0.1476], ["O", 0.8002, 0.979, 0.4986], ["Hf", 0.3917, 0.8174, 0.9793], ["Y", 0.5645, 0.566, 0.9678], ["O", 0.9224, 0.1953, 0.0258], ["N", 0.463, 0.6135, 0.4375], ["O", 0.2973, 0.2349, 0.8763], ["O", 0.7861, 0.3932, 0.5948], ["Hf", 0.6328, 0.109, 0.7796], ["Hf", 0.3548, 0.4933, 0.5353], ["O", 0.8225, 0.2133, 0.4147], ["Y", 0.1871, 0.1557, 0.0507], ["Hf", 0.9642, 0.1656, 0.8348], ["Hf", 0.4156, 0.3129, 0.7582], ["N", 0.1932, 0.628, 0.4934], ["O", 0.7517, 0.674, 0.0423], ["Hf", 0.0944, 0.4068, 0.7874], ["Hf", 0.7038, 0.0739, 0.3709], ["O", 0.2058, 0.0683, 0.6529], ["Hf", 0.2479, 0.9048, 0.2498], ["N", 0.012, 0.5425, 0.679], ["N", 0.9173, 0.3945, 0.8771], ["Hf", 0.0053, 0.8914, 0.8451], ["Y", 0.6897, 0.8593, 0.934], ["O", 0.6599, 0.2417, 0.1007], ["N", 0.6469, 0.0556, 0.9516], ["N", 0.6602, 0.7197, 0.6], ["Hf", 0.6351, 0.3695, 0.221], ["Hf", 0.652, 0.6282, 0.4447], ["O", 0.8658, 0.0384, 0.2368], ["O", 0.8368, 0.6129, 0.4419], ["Hf", 0.0886, 0.9394, 0.5825], ["O", 0.2417, 0.8439, 0.0719], ["O", 0.8012, 0.4366, 0.1696], ["Hf", 0.371, 0.2262, 0.3243], ["Hf", 0.05, 0.7223, 0.3968], ["Y", 0.888, 0.6113, 0.8896], ["Hf", 0.8591, 0.1307, 0.5901], ["Hf", 0.9337, 0.4851, 0.5248], ["Hf", 0.3319, 0.7576, 0.4738], ["N", 0.4497, 0.1211, 0.728], ["N", 0.8014, 0.187, 0.7622], ["N", 0.6443, 0.9261, 0.7259], ["O", 0.0472, 0.3545, 0.4703], ["Hf", 0.5479, 0.853, 0.2547], ["O", 0.1009, 0.0472, 0.8998], ["N", 0.039, 0.2533, 0.6987], ["Hf", 0.9542, 0.3786, 0.059], ["N", 0.3795, 0.7738, 0.2861], ["N", 0.1854, 0.8745, 0.4298], ["O", 0.1881, 0.2251, 0.3636], ["O", 0.3648, 0.64, 0.0242], ["Hf", 0.8264, 0.6225, 0.1936], ["O", 0.6463, 0.0203, 0.2051], ["O", 0.5655, 0.9596, 0.4097], ["O", 0.9643, 0.8084, 0.5316], ["O", 0.9694, 0.5641, 0.0772], ["Y", 0.3172, 0.4177, 0.0229], ["O", 0.4991, 0.3893, 0.5947], ["O", 0.8524, 0.7853, 0.8001], ["Y", 0.158, 0.6652, 0.0593], ["O", 0.1017, 0.0243, 0.1889], ["O", 0.3602, 0.1666, 0.4974], ["O", 0.4163, 0.8831, 0.5759], ["O", 0.3582, 0.6586, 0.657], ["O", 0.436, 0.4458, 0.8775], ["N", 0.2561, 0.3781, 0.6586]]}, "structure_after_r2scan": {"lattice_angstrom": [[11.143, 0.086, 0.108], [0.086, 11.206, -0.185], [0.108, -0.185, 11.161]], "sites_fractional": [["O", 0.0302, 0.0978, 0.5015], ["Y", 0.4928, 0.0891, 0.0866], ["O", 0.1515, 0.5808, 0.8617], ["O", 0.0582, 0.3104, 0.1977], ["Hf", 0.3043, 0.0506, 0.8107], ["Hf", 0.1521, 0.4099, 0.3206], ["Hf", 0.7942, 0.8463, 0.6324], ["Hf", 0.7716, 0.1013, 0.079], ["Hf", 0.1734, 0.2272, 0.564], ["Hf", 0.393, 0.5703, 0.2625], ["O", 0.3768, 0.0343, 0.2578], ["N", 0.3341, 0.4139, 0.3698], ["O", 0.0132, 0.7839, 0.9957], ["O", 0.6484, 0.7102, 0.2787], ["O", 0.1026, 0.7759, 0.2314], ["O", 0.0344, 0.5454, 0.357], ["O", 0.3429, 0.2459, 0.1432], ["Hf", 0.1696, 0.6564, 0.6943], ["O", 0.8675, 0.9534, 0.0062], ["O", 0.1258, 0.357, 0.9772], ["O", 0.5416, 0.7325, 0.8681], ["N", 0.9386, 0.0018, 0.7111], ["O", 0.714, 0.5359, 0.8412], ["Hf", 0.7599, 0.3768, 0.7717], ["O", 0.6006, 0.2999, 0.8011], ["N", 0.5683, 0.2292, 0.339], ["O", 0.2299, 0.5171, 0.185], ["O", 0.3798, 0.8862, 0.8094], ["N", 0.6488, 0.1415, 0.5661], ["N", 0.5067, 0.4778, 0.15], ["N", 0.1297, 0.8284, 0.7308], ["O", 0.6547, 0.4504, 0.3858], ["Hf", 0.5208, 0.7876, 0.6992], ["Hf", 0.4857, 0.0526, 0.5547], ["Hf", 0.6372, 0.3109, 0.4979], ["Y", 0.9995, 0.1664, 0.3234], ["O", 0.883, 0.785, 0.2469], ["N", 0.5237, 0.8718, 0.074], ["O", 0.3324, 0.0328, 0.9909], ["Hf", 0.9719, 0.8955, 0.1483], ["O", 0.8041, 0.9754, 0.4982], ["Hf", 0.3877, 0.8192, 0.9758], ["Y", 0.5601, 0.5701, 0.9668], ["O", 0.9182, 0.2004, 0.0261], ["N", 0.4606, 0.614, 0.4373], ["O", 0.305, 0.237, 0.8829], ["O", 0.7854, 0.3963, 0.5919], ["Hf", 0.6348, 0.1093, 0.7828], ["Hf", 0.3588, 0.4937, 0.5389], ["O", 0.8197, 0.2123, 0.4185], ["Y", 0.1802, 0.1566, 0.056], ["Hf", 0.9631, 0.1718, 0.8355], ["Hf", 0.4177, 0.3128, 0.7564], ["N", 0.2018, 0.6343, 0.4995], ["O", 0.7461, 0.6758, 0.0427], ["Hf", 0.0905, 0.4124, 0.7834], ["Hf", 0.7076, 0.068, 0.3681], ["O", 0.2096, 0.0672, 0.6528], ["Hf", 0.247, 0.9038, 0.252], ["N", 0.0103, 0.5424, 0.6689], ["N", 0.9152, 0.3971, 0.8787], ["Hf", 0.0033, 0.8943, 0.8485], ["Y", 0.6882, 0.8584, 0.9336], ["O", 0.655, 0.239, 0.0997], ["N", 0.6494, 0.0547, 0.951], ["N", 0.6679, 0.719, 0.596], ["Hf", 0.6327, 0.3703, 0.2194], ["Hf", 0.6465, 0.628, 0.44], ["O", 0.8665, 0.0439, 0.2377], ["O", 0.8271, 0.5983, 0.4051], ["Hf", 0.0894, 0.9426, 0.5867], ["O", 0.2383, 0.8428, 0.0746], ["O", 0.797, 0.4371, 0.1685], ["Hf", 0.3768, 0.2233, 0.3278], ["Hf", 0.0647, 0.7229, 0.4018], ["Y", 0.8864, 0.6158, 0.8968], ["Hf", 0.8576, 0.1283, 0.5898], ["Hf", 0.9312, 0.4864, 0.5149], ["Hf", 0.3364, 0.7605, 0.4777], ["N", 0.4519, 0.1207, 0.7303], ["N", 0.8021, 0.19, 0.7605], ["N", 0.646, 0.9248, 0.727], ["O", 0.0415, 0.349, 0.4659], ["Hf", 0.5406, 0.8563, 0.2514], ["O", 0.0995, 0.0526, 0.899], ["N", 0.0418, 0.2536, 0.6999], ["Hf", 0.9546, 0.3827, 0.0596], ["N", 0.3778, 0.771, 0.2865], ["N", 0.1876, 0.8737, 0.4323], ["O", 0.192, 0.222, 0.3647], ["O", 0.3634, 0.6421, 0.0218], ["Hf", 0.8186, 0.6279, 0.1997], ["O", 0.649, 0.0168, 0.2011], ["O", 0.5707, 0.9567, 0.4081], ["O", 0.9671, 0.8019, 0.5331], ["O", 0.9667, 0.5671, 0.0845], ["Y", 0.3214, 0.4051, 0.0243], ["O", 0.5007, 0.3896, 0.5953], ["O", 0.8545, 0.7864, 0.8008], ["Y", 0.1585, 0.6621, 0.0596], ["O", 0.1026, 0.0251, 0.1922], ["O", 0.3632, 0.1682, 0.5004], ["O", 0.4226, 0.8839, 0.5782], ["O", 0.3608, 0.6595, 0.6619], ["O", 0.4338, 0.4463, 0.877], ["N", 0.2555, 0.378, 0.6585]]}, "run_times": ["r²SCAN and HSE06 on the channel in our DFT code, 2 runs (3 to 12 atoms): 22 to 28 s each on 16 vCPUs (AMD EPYC, Intel Xeon).", "melt, quench and vibrations of the glass with PET-MAD, 6 runs (106 atoms): 1,800 to 2,693 s each on 4 vCPUs (AMD EPYC).", "r²SCAN relaxation of the glass in our DFT code, 6 runs (106 atoms): 135 to 585 s each on 16 vCPUs (AMD EPYC).", "levels of the glass in our DFT code, once with HSE06 and twice with dielectric-dependent PBE0, 6 runs (106 atoms): 565 to 1,145 s each on 16 vCPUs (AMD EPYC).", "melt and quench of the film with PET-MAD, 16 runs (128 atoms): 784 to 984 s each on 4 vCPUs (Intel Xeon).", "relaxation of the sheet on the film with PET-MAD and D3, 16 runs (164 atoms): 291 to 1,209 s each on 4 vCPUs (AMD EPYC, Intel Xeon).", "r²SCAN+rVV10 relaxation of the stack in our DFT code, 16 runs (164 atoms): 101 to 179 s each on 16 vCPUs (AMD EPYC)."]}